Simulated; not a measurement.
{"formula": "Ag3IrCl2F6", "space_group": "C2/m", "property": "magnetic ground state among collinear orders", "method": {"name": "r²SCAN", "program": "The DFT code, and the DFT code for spin–orbit coupling, in r²SCAN's locally collinear form", "known_error": "On oxides and halides that come out as metals without a U in our tests, it told rightly whether a magnet has a net moment or is an antiferromagnet in 25 of 44, and gave moments to 32 of 38 that have no magnetic order. Its competing phases and elements may have used any of our builds. Put on one zero, their energies agreed within 0.13 meV per atom in nine of ten, but about one magnetic run in fifty ended in another state."}, "notes": ["The moments are spins alone, and a site's is that within a sphere whose radius is about 0.4 of its atom's shortest bond. That holds only a third to three quarters of a 4d or 5d ion's spin.", "A label such as Ag1 counts that element's sites, in the structure's order.", "The values with spin–orbit coupling rest on a further run, with no atom moved and the spins started along c. All the others leave it out.", "Without a U, r²SCAN can turn an insulating oxide or halide with moments into a metal.", "The magnetic orders were compared without spin–orbit coupling, which is strong on Ir, and can change which is lowest.", "r²SCAN can give a metal moments that are too large, or that the real one lacks, and can choose the wrong order."], "caution": "Some of these results are doubtful; see the notes after them.", "values": {"magnetic_order": "antiferromagnetic", "kind_of_order_is_decided_in_this_method": true, "net_moment_μB_per_formula_unit": 0.0, "site_moments_μB": {"Ag1": [0.06, -0.06], "Ir": [0.68, -0.68], "F1": [0.12, -0.12], "F2": [0.06, -0.06]}, "with_spin_orbit": {"sizes_of_spin_moments_μB": {"Ir": 0.5}}, "without_it_on_the_same_k_points": {"sizes_of_spin_moments_μB": {"Ir": 0.69}}, "list_of_orders": [{"order": "the ground state's order (spins opposed in none of the Ir–Ir pairs at 4.57 Å and all at 7.37 Å)", "energy_meV_per_magnetic_atom": -15.2}, {"order": "spins opposed in all of the Ir–Ir pairs at 4.57 Å and all at 7.37 Å", "energy_meV_per_magnetic_atom": -11.5}, {"order": "spins opposed in all of the Ir–Ir pairs at 4.57 Å and half at 7.37 Å", "energy_meV_per_magnetic_atom": -7.4}, {"order": "spins opposed in all of the Ir–Ir pairs at 4.57 Å and none at 7.37 Å", "energy_meV_per_magnetic_atom": -3.8}, {"order": "parallel spins", "energy_meV_per_magnetic_atom": 0}]}, "structure": {"cell": {"a": 13.126, "b": 6.729, "c": 4.565, "beta": 89.23}, "sites": [["Ag", "2a", 0, 0, 0], ["Ag", "4f", 0.25, 0.25, 0.5], ["Ir", "2d", 0, 0.5, 0.5], ["Cl", "4i", 0.1841, 0, 0.1578], ["F", "4i", 0.3827, 0, 0.7432], ["F", "8j", 0.067, 0.2911, 0.7141]], "relaxed_in": "r²SCAN", "starting_structure": "a calculated one from the Alexandria database"}, "ground_state": {"method": "r²SCAN", "program": "The DFT code, and the DFT code for spin–orbit coupling, in r²SCAN's locally collinear form", "energy_above_hull_meV_per_atom": 0}, "notes_on_the_results": {"notes": ["By their coarse meshes of k-points, the list's energies can be several meV off.", "Spins are parallel out to 6.73 Å, and opposed in all of the Ir–Ir pairs at 7.38 Å and in none at 8.13 Å. The spins form alternating (100) layers, 6.6 Å apart.", "This is the lowest state found from 18 collinear starts. The list's distances and energies, per Ir, are from rougher runs with fewer k-points, on the structure relaxed from parallel spins. With the two compared states relaxed and with the full k-points, this state lies 14.7 meV per Ir below parallel spins. The list leaves out the state without moments, which lies at +284.", "Spin–orbit coupling takes the ground state's density of states at the Fermi level from 0.07 to 0.31 per eV per atom. The states vary steeply with energy near the Fermi level, so their average can be far from the density at that level itself.", "The run with the coupling was started afresh, and also from larger moments. The starts ended within 0.1 meV per atom of each other, and the first is given. The spins' common axis was held where it started, and another may be lower in energy.", "With spin–orbit coupling, Ir's spin density can point many ways within each atom, and r²SCAN has no unique form for that. The run with it takes the locally collinear form, which follows the spin's direction at each point. The gap and Ir's spin can depend strongly on that choice, and on the code. The projected form, which is the DFT code's default and takes only the spin along one axis, tends to give narrower gaps, and the multicollinear form wider ones. None is known to be the most accurate.", "The integral of the spin density's size, whatever its direction, is 1.32 μB per formula unit with the coupling and 1.72 without it."]}}